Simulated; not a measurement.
{"film": "amorphous In–Ga–Zn oxide (In:Ga:Zn = 3:2:1)", "defect": "one H in an oxygen vacancy", "method": "Plane-wave PAW DFT in VASP 6.6.1, with the potentials In_d, Ga_d_GW, Zn, O and H, at 450 eV, in a periodic amorphous cell of about 72 metal atoms, made self-consistent at the one k-point (¼, ¼, ¼). Each run begins with a rough one in PBEsol, which in a charged cell gives a BRMIX warning, as it starts from neutral atoms. Every run is a single point at a structure that r²SCAN relaxed in our DFT code, in a cell that a learned potential had quenched. A defect's structure is a minimum from a search about one site. It needn't be the lowest there, nor its charge the stable one. The cell has one defect for about 100 O, and a uniform background cancels any charge. Its O are matched to the perfect film's by the least movement, which also names any vacant site, and a distance from the defect is from the nearest of that site and its H. r²SCAN and LAK are meta-GGAs, and HSE06 is a screened hybrid. A shift is a core electron's binding energy, as XPS sees it, less its element's mean in the perfect cell. An initial-state shift has no hole, and is that of the depth of r²SCAN's 1s level, for the metals too. A shift with the hole comes from the cost in total energy of taking an electron from one atom's O 1s, In 3d, Ga 2p or Zn 2p shell and out of the cell, while the valence electrons relax, without spin, and the atoms and the other core electrons are held. That cost less the 1s level's depth is set against its mean over eight O, or two atoms of that metal, drawn at random from the perfect cell, and the difference is added to the initial-state shift. A defect's cell is aligned with the perfect one on the levels of the half of the atoms that lie furthest from the defect. The atoms described are any hydroxyl's O, the nearest metal to any H on metal and, where electrons are trapped, the nearby metal or pair of metals whose spheres gain most s electrons in r²SCAN. Beside an H, those must also match the metals that hold the electrons in our DFT code. If that leaves no O or no metal, the most changed one is added, which is that within 4 Å whose 1s level the defect moves most, up or down. In, Ga and Zn count as bonded to O within 2.65, 2.35 and 2.5 Å, and to H within 2.45, 2.2 and 2.25, and H to O within 1.3.", "film's_making": "The film is modelled by 8 cubic, periodic and stoichiometric cells of 174 atoms, with no surface and no hydrogen of their own. A learned potential cooled each from a melt, at 10 K/ps from 1,900 to 700 K, at no pressure. r²SCAN relaxed the cells to zero pressure, though a cube keeps a shear stress of about 1 GPa, and aged them: it put a vacancy (neutral, and +2) or a proton at each O, or a hydride beside each metal atom, relaxed, undid that and relaxed again, and kept any form that was over 0.04 eV lower with no O–O or metal–metal bond. A wider search can still find lower ones. A sputtered or ALD film isn't made so, and its structure may differ.", "known_errors": "An initial-state shift can have the wrong sign beside a defect: in our first 450 or so defects, r²SCAN's hole added 0.4 to 1.0 eV at a hydroxyl, and took 0.3 to 1.0 eV from a metal with trapped electrons, 0.2 ± 0.1 from a hydride's metal and 0.1 ± 0.2 from an O beside a vacancy. Beside a charged defect that was alone, with no free carriers, the shifts would be roughly 0.2 eV higher for each positive charge and lower for each negative one, which can be 100% of them, and that isn't added. The few drawn atoms leave the zero of the shifts with a hole unsure by about 0.04 eV, or 8% of a shift of 0.5 eV. In five defects' cells, a cutoff of 600 eV or four k-points moved r²SCAN's shifts by at most 0.01 eV, or 2% of their mean size. Between gases, such shifts were within about 5% of those of PySCF with all electrons, though each metal had only two or three gases. No larger cell was tried, and no second code has repeated a film.", "lab_check": "Against hydroxyls' measured O 1s shifts in eight crystalline hydroxides and oxyhydroxides, r²SCAN's were 14% (0.16 eV) off on average, mostly too small, which passes our bar of 25%. LAK's and HSE06's were 12% off. In amorphous InGaZnO₄, ZnGa₂O₄ and ZnAl₂O₄, seven separations of O 1s from a metal's line, less the same in that metal's own oxide, were 92% (0.23 eV) off in r²SCAN, which misses that bar, though the sources themselves scatter by 0.1 to 0.3 eV. The shifts of metal–metal bonds in GaSe and InSe had the right sign and were 33% too small, but are too few for a test. No shift at a vacancy or a hydride was checked.", "series": "XPS shifts: single H atoms in oxygen vacancies in amorphous In–Ga–Zn oxide (In:Ga:Zn = 3:2:1)", "cell": {"name": "cell 2, site 109", "atoms_with_no_defect": "In36 Ga24 Zn12 O102", "side_Å": 13.08, "film's_density_g/cm³": 6.15}, "charge": "+1", "hydrogen_is": "H on metal", "metals_about_the_vacant_site_in_the_perfect_film": "In3Ga", "atoms_within_4_Å_of_the_defect_or_described_below,_by_their_numbers_in_this_cell,_xyz_in_Å": "the vacant site: 0.37 0.05 -0.09; H 173: 0.00 0.00 0.00; In 13: -1.43 1.08 0.51; Ga 37: 1.49 1.64 -0.75; In 21: -0.41 -0.64 -2.14; O 126: 2.65 0.11 -0.63; In 26: 2.34 -1.24 0.92; O 152: 0.61 1.21 -2.40; O 125: 1.78 1.86 1.23; O 99: -0.15 2.71 -0.22; O 77: -2.19 0.54 -1.61; O 119: -0.73 -2.48 -1.15; O 113: 0.74 -2.15 1.82; O 158: -2.88 -0.46 0.79; O 144: -1.00 1.93 2.43; O 135: 1.32 -1.64 -2.79; Zn 64: 0.47 3.23 1.68; Zn 69: -0.52 -3.51 1.19; In 35: 1.23 -3.30 -1.59; Ga 49: -3.70 -0.30 -0.90; Ga 53: 3.26 1.47 2.16; Ga 44: -2.80 -1.72 2.15; O 109: 2.62 3.07 -1.27; O 132: 2.76 -3.10 -0.06", "atoms": [{"line": "O 1s of atom 152", "is": "the most changed O within 4 Å", "neighbours_(and_how_many_O_each_metal_has)": "Ga at 1.89 Å (5 O), Ga at 1.92 Å (5 O), In at 2.13 Å (5 O)", "from_the_defect_Å": 2.59, "in_the_perfect_film": "Ga at 1.85 Å (5 O), Ga at 1.94 Å (6 O), In at 2.16 Å (6 O)", "moved_from_there_Å": 0.12, "initial-state_shift_in_r²SCAN_eV": -0.29, "of_which_the_change_from_the_perfect_film_eV": 0.31, "shift_with_the_hole_eV": {"r²SCAN": -0.19, "LAK": -0.17, "HSE06": -0.18}}, {"line": "In 3d of atom 13", "is": "the nearest metal to an H on metal", "neighbours": "O at 2.14, 2.14, 2.19, 2.20 and 2.31 Å; H at 1.86 Å; nearest metal Ga at 3.01 Å", "from_the_defect_Å": 1.86, "in_the_perfect_film": "O at 2.13, 2.13, 2.15, 2.18, 2.21 and 2.29 Å; nearest metal Ga at 3.01 Å", "moved_from_there_Å": 0.04, "initial-state_shift_in_r²SCAN_eV": 0.05, "of_which_the_change_from_the_perfect_film_eV": 0.14, "shift_with_the_hole_eV": {"r²SCAN": -0.02, "LAK": -0.02, "HSE06": -0.03}}], "other_atoms_within_4_Å": {"columns": "the atom (and its neighbours), its distance from the defect in Å, its initial-state shift in r²SCAN, and the change in that from the perfect film, in eV", "rows": ["Ga 37 (5 O, was 6 O) 2.05 0.07 0.34", "In 21 (5 O and 1 H, was 6 O) 2.27 -0.23 0.38", "O 126 (InGaZn, was In2GaZn) 2.34 -0.21 0.17", "In 26 (4 O, was 5 O) 2.56 0.40 0.20", "O 125 (Ga2Zn) 2.65 -0.12 0.26", "O 99 (In2GaZn) 2.72 0.36 0.17", "O 77 (In3Ga) 2.77 0.27 -0.04", "O 119 (In3) 2.83 0.04 0.18", "O 113 (In2Zn) 2.92 -0.04 0.25", "O 158 (InGa2) 3.03 0.30 -0.09", "O 144 (In2GaZn) 3.26 0.13 -0.03", "O 135 (In2Ga) 3.32 -0.34 0.01", "Zn 64 (5 O) 3.65 0.09 0.04", "Zn 69 (4 O) 3.75 0.59 0.08", "In 35 (5 O) 3.77 0.31 0.03", "Ga 49 (4 O) 3.82 0.67 -0.10", "Ga 53 (4 O) 3.93 0.19 0.13", "Ga 44 (4 O) 3.93 -0.08 -0.05", "O 109 (In3Ga) 3.94 0.35 0.15", "O 132 (In3Zn) 3.95 0.53 0.07"]}, "initial-state_shifts_in_r²SCAN_of_the_cell's_101_O": {"mean_change_from_the_perfect_film_of_the_12_within_4_Å_eV": 0.12, "greatest_eV": {"here": 0.92, "at_the_same_sites_in_the_perfect_film": 0.97}, "number_over_+0.8_eV": {"here": 3, "at_the_same_sites_in_the_perfect_film": 3}}, "rough_addition_to_the_shifts_beside_the_defect_if_it_were_alone,_with_no_background_or_free_carriers,_as_a_point_charge_in_the_film's_calculated_static_permittivity_eV": 0.18, "mean_seconds_for_one_hole_on_16_vCPUs,_with_the_last_two_starting_from_r²SCAN's_orbitals": {"the start in PBEsol": 292, "r²SCAN": 505, "LAK": 530, "HSE06": 2776}, "run_times": ["r²SCAN ground state, with core levels and field gradients, in VASP, 2 runs (174 atoms): 671 to 1,073 s each on 16 vCPUs (AMD EPYC, Intel Xeon).", "single points with a core hole in r²SCAN, then LAK, then HSE06, in VASP, 2 runs (174 atoms): 3,427 to 4,783 s each on 16 vCPUs (AMD EPYC).", "LAK ground state, with core levels and field gradients, in VASP (174 atoms): 730 s on 16 vCPUs (Intel Xeon).", "HSE06 ground state, with core levels and field gradients, in VASP (174 atoms): 3,426 s on 16 vCPUs (AMD EPYC)."]}